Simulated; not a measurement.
{"material": "rutile TiO₂ with 1 Er for Ti and 1 interstitial H in 8 formula units, in the lowest arrangement found, stress-free", "wanted": "its energy against competing phases", "series": ["rutile TiO₂ with 1 M for Ti and 1 interstitial H in 8 formula units, in the lowest arrangement found, stress-free: M changes", "rutile TiO₂ with n times 1 Er for Ti and 1 interstitial H, in the lowest arrangement found, stress-free: the share changes", "rutile TiO₂ with 1 Er for Ti in 8 formula units, made neutral, in the lowest arrangement found, stress-free: what makes it neutral changes"], "method": "Plane-wave PAW DFT in VASP 6.6.1 (a patched build, r10), at 0 K and without spin, in a neutral periodic cell, Ti₇ErHO₁₆. It has a cutoff of 600 eV, mostly the GW potentials, a correction for Pulay stress, and 16 k-points, moved a quarter of a step off Γ. The 4f shell of Er is held in the core. The learned potential PET-MAD relaxed all 5 distinct arrangements of the added and missing atoms. It then searched for distortions from 184 shaken starts, and PBEsol relaxed its lowest 2 minima and went on from the lowest. The arrangements had two searches, of which the second and longer favoured symmetric ones, and replaced the first only if PBEsol put it 3 meV per formula unit lower. Each functional relaxed the atoms and the lattice itself, and went on downhill wherever a vibration at Γ was unstable, alone or with a strain, whose stiffness was taken from the learned potential. So only distortions with this cell's period were tried. Each other phase has its own search and relaxations, in a cell and on a k-mesh of its own. HSE06's energies are for the r²SCAN+rVV10 structures, as PBEsol's on a fine k-mesh plus the hybrid's change from it on a coarse one.", "definitions": "A formula unit is that of the undoped host, TiO₂, with its share of any added or missing atoms. Energies have no zero-point or thermal part, and no surfaces. A cell's framework is the bonds of the cations on Ti's sites, up to 1.3 times each one's mean length. The cell counts as its phase while it keeps most of the ideal framework's bonds, gains few others, and keeps roughly its shape, so it may be tilted, distorted, or rebuilt around a dopant. Coordinations are Hoppe's effective ones.", "known_errors": ["Against measurements, where the first method is judged by marks that were set beforehand.", "The enthalpy from undoped rutile to anatase, brookite and α-PbO₂-type TiO₂, in r²SCAN+rVV10, PBEsol, the LDA and HSE06: 3 changes are off by 169%, 287%, 240% and 305% of their mean size (mark 50%); the sign is right in 0, 0, 0 and 0 of 3 (mark 100%). That misses.", "Every method here puts undoped anatase, brookite and α-PbO₂-type TiO₂ below rutile, though all three are measured to lie above it.", "In four cases, finer k-meshes moved these energies by up to 1.5 meV per formula unit (6% of that difference), and HSE06's by up to 4 meV (1% of that one).", "A doped cell is one arrangement, and not an average over them. So the arrangement, and the cell's shape, can decide the sign of a change, and of a trend with the share.", "The learned potential slightly favours polar forms. Of the first 135 cells that were searched again from another seed, two ended lower, by 1 and 4 meV per formula unit. "], "the anatase phase's energy over the rutile one's, in meV per formula unit": {"r²SCAN+rVV10": 9.8, "PBEsol": -42.2, "LDA": -18.4, "HSE06": -72.9, "methods_agree_on_the_sign": "no"}, "changes": {"from": "rutile TiO₂, stress-free", "the anatase phase's energy over the rutile one's, in meV per formula unit": {"r²SCAN+rVV10": 14.1, "PBEsol": 20.6, "LDA": 16.2, "HSE06": 18.4, "methods_agree_on_the_sign": "yes"}}, "each_phase_in_r²SCAN+rVV10": {"rutile": {"space_group": "P1", "a_b_c_A": [4.739, 4.619, 3.021], "volume_per_formula_unit_A3": 33.03, "mean_bond_A_and_coordination": {"Ti": [1.938, 5.4], "Er": [2.185, 6.0], "H": [0.979, 1.0]}, "framework's_bonds": {"ideal": 48, "lost": 0, "new": 0}, "largest_shift_from_an_ideal_site_A": 0.29, "HSE06_gap_eV": 3.77}, "anatase": {"space_group": "Cm", "a_b_c_A": [3.774, 3.815, 9.994], "volume_per_formula_unit_A3": 35.97, "mean_bond_A_and_coordination": {"Ti": [1.94, 5.7], "Er": [2.188, 5.8], "H": [0.972, 1.0]}, "framework's_bonds": {"ideal": 48, "lost": 1, "new": 0}, "largest_shift_from_an_ideal_site_A": 0.75, "HSE06_gap_eV": 3.75}}, "run_times": ["a search with the learned potential PET-MAD, 2 runs (25 atoms): 175 to 211 s each on 16 vCPUs (AMD EPYC).", "a search with the learned potential PET-MAD, 2 runs (25 atoms): 167 to 177 s each on 32 vCPUs (AMD EPYC, Intel Xeon).", "PBEsol relaxation in VASP, 6 runs (25 atoms): 264 to 875 s each on 16 vCPUs (AMD EPYC, Intel Xeon).", "PBEsol forces on displaced atoms in VASP, 18 runs (25 atoms): 699 to 1,632 s each on 16 vCPUs (AMD EPYC, Intel Xeon).", "r²SCAN+rVV10 relaxation in VASP, 3 runs (25 atoms): 1,051 to 1,605 s each on 16 vCPUs (AMD EPYC, Intel Xeon).", "PBEsol permittivity and Born charges by perturbation theory in VASP, 3 runs (25 atoms): 716 to 1,228 s each on 16 vCPUs (AMD EPYC, Intel Xeon).", "r²SCAN+rVV10 forces on displaced atoms in VASP, 10 runs (25 atoms): 539 to 1,344 s each on 16 vCPUs (AMD EPYC, Intel Xeon).", "r²SCAN+rVV10 relaxation under constant forces in VASP, 2 runs (25 atoms): 1,365 to 1,569 s each on 16 vCPUs (AMD EPYC, Intel Xeon).", "r²SCAN+rVV10 levels on a fine mesh in VASP (25 atoms): 570 s on 16 vCPUs (AMD EPYC).", "PBEsol relaxation under constant forces in VASP, 2 runs (25 atoms): 275 to 425 s each on 16 vCPUs (AMD EPYC, Intel Xeon).", "PBEsol levels on a fine mesh in VASP, 3 runs (25 atoms): 220 to 346 s each on 16 vCPUs (AMD EPYC, Intel Xeon).", "LDA relaxation in VASP, 2 runs (25 atoms): 310 to 458 s each on 16 vCPUs (AMD EPYC, Intel Xeon).", "LDA forces on displaced atoms in VASP, 9 runs (25 atoms): 109 to 876 s each on 16 vCPUs (AMD EPYC, Intel Xeon).", "LDA permittivity and Born charges by perturbation theory in VASP (25 atoms): 1,034 s on 16 vCPUs (AMD EPYC).", "LDA relaxation under constant forces in VASP, 2 runs (25 atoms): 344 to 413 s each on 16 vCPUs (AMD EPYC, Intel Xeon).", "LDA levels on a fine mesh in VASP (25 atoms): 434 s on 16 vCPUs (AMD EPYC).", "HSE06 single point in VASP, 2 runs (25 atoms): 671 to 707 s each on 32 vCPUs (AMD EPYC, Intel Xeon).", "dielectric-dependent hybrid single point in VASP (25 atoms): 729 s on 32 vCPUs (AMD EPYC)."]}